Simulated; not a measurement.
{"formula": "Pu3I3Cl5", "space_group": "P-62m", "property": "magnetic ordering temperature, exchange couplings and magnons", "method": {"name": "r²SCAN linear response, with a classical Monte Carlo", "program": "The DFT code and UppASD 6.0.2", "known_error": "Our tests had too few crystals with such spins to give its error, but a weak ferromagnet's temperature can be over ten times too high."}, "notes": ["These values belong to the calculated collinear order, which may well not be the real one, and another order would have others.", "The spins are turned slightly, with all the electrons free to relax, and the energy is mapped on E = −Σ J e·e over pairs of unit vectors, so a positive J favours parallel spins.", "The response is on a k-mesh of 288 points, with 122 empty bands and a smearing of 0.1 eV.", "The response leaves out the U with which the crystal was relaxed.", "The Curie–Weiss temperature is much rougher than an ordering temperature, and can have the wrong sign where couplings compete.", "The remaining notes are on the crystal's structure and ground state.", "In our tests, r²SCAN+U put plutonium's dihalides, Pu₂Cl₅ and Pu₂Br₅ 40 to 110 meV per atom below mixtures of the metal and the trihalide. That is doubtful, since a study of the phase diagram of Pu and PuCl₃ found no lower chloride (Los Alamos report LADC-5728).", "The ground state's moments on plutonium are the spins alone, without the orbital moments that spin–orbit coupling brings. The real moments on plutonium, and their order, may be quite different, and in many such metals they vanish.", "r²SCAN+U can choose the wrong magnetic order, or give one to a crystal that really has none."], "caution": "Some of these results are doubtful; see the notes after them.", "values": {"curie_temperature_K": null}, "structure": {"cell": {"a": 8.793, "c": 6.215}, "sites": [["Pu", "3f", 0.3586, 0, 0], ["I", "3g", 0.3867, 0, 0.5], ["Cl", "2c", "1/3", "2/3", 0], ["Cl", "3f", 0.7418, 0, 0]], "relaxed_in": "r²SCAN+U (U = 1 eV on Pu)", "starting_structure": "a calculated one from the Alexandria database"}, "ground_state": {"method": "r²SCAN+U", "program": "dft", "energy_above_hull_meV_per_atom": 61, "magnetic_order": "ferromagnetic", "kind_of_order_is_decided_in_this_method": false}, "notes_on_the_results": {"notes": ["Because of the f moments of Pu, none of the figures below is given as a value.", "An oxide or a halide without a gap is often a false metal, whose couplings can be far from the real crystal's.", "In this calculation it is a metal. Its spins are Pu 5.33 μB, with what they induce around them. Spin–orbit coupling is left out, and the functional describes the f moments of Pu badly, so what follows may be far from the truth.", "The chief couplings in meV, each with the first atom's number of such neighbours: Pu–Pu +1.01 (4 at 4.90 Å), +0.73 (2 at 5.46 Å), +5.28 (2 at 6.21 Å).", "All of one atom's couplings add up to: Pu +16.3 meV. The model fades them out between 7 and 14 Å, and each sum is of the faded ones, though the chief couplings are given whole.", "In the model this order is stable against every small turn, so no spiral, canting or other order lies lower.", "In a classical Monte Carlo (UppASD) it orders at 42 K, against 63 K in mean field. The Curie–Weiss temperature is +63 K.", "Magnons, by UppASD's linear spin-wave theory without anisotropy: their band is 11 meV wide, and the stiffness D of ħω = Dq² is 25 meV Å², the geometric mean of three principal values that run from 14 to 77. That is an exchange stiffness A of 0.39 pJ/m. The higher magnons would be broadened by the electrons' spin flips.", "The remaining notes are on the crystal's structure and ground state.", "The magnetic order is undecided, since the lowest states are too close to rank with confidence.", "The crystal comes out as a metal with its U, which suits insulators: a U favours moments, and an order of charges or orbitals that would open a gap can be missed."]}, "run_times": {"this_property": ["r²SCAN single point (11 atoms, 45 k-points, spin-polarised, light settings): 38 s on 4 vCPUs (Intel Xeon).", "r²SCAN single point with exchange couplings (11 atoms, 288 k-points, spin-polarised): 27 min on 16 vCPUs (Intel Xeon).", "UppASD, classical Heisenberg Monte Carlo temperature scan with the model's ground state and spin waves (3 spins and 123 couplings per cell, supercells of some thousands of spins): 18 s on 16 vCPUs (AMD EPYC).", "Together these used 7.3 vCPU-hours."]}}